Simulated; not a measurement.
{"formula": "Ba5V3O12Cl", "space_group": "P6_3/m", "property": "electric field gradients and quadrupole couplings", "method": {"name": "r²SCAN", "program": "dft", "known_error": "In our tests on 74 crystals, 83 quadrupole couplings of various elements lay typically 10% from the measured ones, and within 25% four times in five, though small ones can be far off."}, "notes": ["The gradients are for atoms at rest. Vzz is the tensor's principal value of largest size. A coupling is the size of eQVzz/h, for the isotope's tabulated quadrupole moment Q (Stone, IAEA, INDC(NDS)-0833, 2021). A site's number counts its element's sites in the structure's order.", "The remaining notes are on the crystal's structure and ground state.", "In our tests on thirteen oxides of pentavalent V, the gap in r²SCAN was from 13% narrower than the measured one to 30% wider, and more often wider."], "structure": {"cell": {"a": 10.58, "c": 7.756}, "sites": [["Ba", "4f", "1/3", "2/3", 0.0013], ["Ba", "6h", 0.0101, 0.257, 0.25], ["V", "6h", 0.4058, 0.3706, 0.25], ["O", "6h", 0.1518, 0.6722, 0.25], ["O", "6h", 0.5306, 0.1239, 0.25], ["O", "12i", 0.0964, 0.3558, 0.5742], ["Cl", "2b", 0, 0, 0]], "relaxed_in": "r²SCAN", "starting_structure": "a measured one from the Crystallography Open Database"}, "values": {"sites": {"Ba1": {"Vzz_1e21_V_per_m2": -6.02, "asymmetry": 0.0, "isotope": "137Ba", "quadrupole_coupling_size_MHz": 34.4, "highest_NQR_line_MHz": 17.2}, "Ba2": {"Vzz_1e21_V_per_m2": -9.83, "asymmetry": 0.69, "isotope": "137Ba", "quadrupole_coupling_size_MHz": 56.1, "highest_NQR_line_MHz": 30.2}, "V": {"Vzz_1e21_V_per_m2": -2.59, "asymmetry": 0.16, "isotope": "51V", "quadrupole_coupling_size_MHz": 3.25, "highest_NQR_line_MHz": 0.695}, "O1": {"Vzz_1e21_V_per_m2": -1.53, "asymmetry": 0.58, "isotope": "17O", "quadrupole_coupling_size_MHz": 0.946, "highest_NQR_line_MHz": 0.268}, "O2": {"Vzz_1e21_V_per_m2": 1.56, "asymmetry": 0.03, "isotope": "17O", "quadrupole_coupling_size_MHz": 0.963, "highest_NQR_line_MHz": 0.289}, "O3": {"Vzz_1e21_V_per_m2": -1.32, "asymmetry": 0.68, "isotope": "17O", "quadrupole_coupling_size_MHz": 0.815, "highest_NQR_line_MHz": 0.227}, "Cl": {"Vzz_1e21_V_per_m2": 2.4, "asymmetry": 0.0, "Vzz_axis": "along c", "isotope": "35Cl", "quadrupole_coupling_size_MHz": 4.74, "highest_NQR_line_MHz": 2.37}}}, "ground_state": {"method": "r²SCAN", "program": "dft", "energy_above_hull_meV_per_atom": 0, "magnetic_order": "none"}, "notes_on_the_results": {"notes": ["By Löwdin's projections, Cl's p orbital along the axis of Vzz holds 1.81 electrons, and the two across it 1.83 each on average. These counts move charge from anions to cations, so they compare only between sites with like neighbours, and to about 0.03 electron. In our tests an imbalance of under 0.2 electron followed the gradient poorly."]}, "run_times": {"this_property": ["r²SCAN single point with electric field gradients (42 atoms, 80 k-points): 20 s on 16 vCPUs (AMD EPYC).", "r²SCAN single point (42 atoms, 80 k-points): 26 s on 16 vCPUs (AMD EPYC).", "Together these used 12 vCPU-minutes."]}}